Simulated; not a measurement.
{"formula": "Ti2Pt4Zn3", "space_group": "C2/m", "property": "orbital make-up of the electronic states", "method": {"name": "r²SCAN, with Löwdin's projections of the states", "program": "our DFT code", "known_error": "In our tests on 61 crystals, our DFT code and VASP agreed within 0.05 eV on a centre and 1 point on a share nine times in ten, but another choice of orbitals often changes a share by 10 to 60% of itself, and typically moves a centre by 0.1 eV, or by 0.3 for an early metal's d and 0.7 for a metal's p."}, "notes": ["Our DFT code projects the states on free atoms' orbitals, made orthogonal by Löwdin's method, and our own script averages over energy, so counts and shares are approximate.", "A shell's centre is the mean energy of the middle 80% of its filled states, over all its element's atoms, and its marks are the means around their 10% and 90% points. Its count includes its share of the bonds, so a formally empty shell has one too.", "In our tests against measurement (in arXiv:1505.05245 and arXiv:2007.11150), r²SCAN put the d states of Zn and Cd 1.6 to 3.2 eV too high.", "Energies are from the Fermi level, and states are counted down to −12 eV, or −17 for Ti 3d and Zn 3d. A shell may have gaps between its marks, so its centre is a mean and needn't be a level. Weight in a distant band can pull a mark far out, and the centre too.", "Densities of states are of both spins, and are converged to about 5%, except beside narrow peaks and in dips. Those at the Fermi level are averaged over about 0.1 eV, so beside a steep edge they take in its tail.", "The rest of the states lies in shells that aren't named, such as most elements' outer s, or in no orbital, as between the atoms. Most metals' empty p shells aren't projected on, so their neighbours' counts and shares take in part of that weight.", "These states are calculated without spin–orbit coupling, which would split Pt 5d."], "structure": {"cell": {"a": 8.43, "b": 3.928, "c": 8.3, "beta": 106.05}, "sites": [["Ti", "4i", 0.3232, 0, 0.7796], ["Pt", "4i", 0.0211, 0, 0.3296], ["Pt", "4i", 0.3388, 0, 0.1098], ["Zn", "2a", 0, 0, 0], ["Zn", "4i", 0.3448, 0, 0.4442]], "relaxed_in": "r²SCAN", "starting_structure": "a calculated one from the Alexandria database"}, "values": {"filled_shells": {"Ti 3d": {"electrons_per_atom": 3.0, "centre_eV": -2.84, "lower_mark_eV": -6.2, "upper_mark_eV": -0.5}, "Pt 5d": {"electrons_per_atom": 9.1, "centre_eV": -4.16, "lower_mark_eV": -6.3, "upper_mark_eV": -2.3}, "Zn 3d": {"electrons_per_atom": 10.0, "centre_eV": -7.85, "lower_mark_eV": -8.2, "upper_mark_eV": -6.9}}, "states_at_the_fermi_level_per_eV_per_atom": 0.39, "mean_states_per_eV_per_atom_in_ranges_from_the_fermi_level": {"−1.5 to 0 eV": 0.37, "−0.3 to 0 eV": 0.28, "0 to 0.3 eV": 0.45, "0 to 1.5 eV": 0.93}, "shares_at_the_fermi_level_percent": {"Ti 3d": 52, "Pt 5d": 19, "Zn 3d": 1, "the rest": 28}, "states_at_the_fermi_level_per_eV_per_atom_of_its_element": {"Ti 3d": 0.9, "Pt 5d": 0.17, "Zn 3d": 0.01}}, "ground_state": {"method": "r²SCAN", "program": "our DFT code", "energy_above_hull_meV_per_atom": 36, "magnetic_order": "none"}, "notes_on_the_results": {"notes": ["Within 1.5 eV of the Fermi level the density of states, per eV and atom and averaged over about 0.1 eV, is highest (1.50) at +1.00 eV. It stays above half of that from +0.43 to +1.33 eV. Within 1.5 eV of the Fermi level it is lowest (0.21) at −0.30 eV."]}, "run_times": {"this_property": ["Our DFT code, r²SCAN single point with density of states (9 atoms, 500 k-points, 3,249-point k-mesh for the density of states): 52 s on 16 vCPUs (AMD EPYC)."]}}